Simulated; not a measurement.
{"formula": "C7H18Br2N4OPdS", "space_group": "P-1", "property": "orbital make-up of the electronic states", "method": {"name": "r²SCAN+rVV10, with Löwdin's projections of the states", "program": "our DFT code", "known_error": "In our tests on 61 crystals, our DFT code and VASP agreed within 0.05 eV on a centre and 1 point on a share nine times in ten, but another choice of orbitals often changes a share by 10 to 60% of itself, and typically moves a centre by 0.1 eV, or by 0.3 for an early metal's d and 0.7 for a metal's p."}, "notes": ["Our DFT code projects the states on free atoms' orbitals, made orthogonal by Löwdin's method, and our own script averages over energy, so counts and shares are approximate.", "A shell's centre is the mean energy of the middle 80% of its filled states, over all its element's atoms, and its marks are the means around their 10% and 90% points. Its count includes its share of the bonds, so a formally empty shell has one too.", "Energies are from the valence-band top, and states are counted down to −12 eV. A shell may have gaps between its marks, so its centre is a mean and needn't be a level. Weight in a distant band can pull a mark far out, and the centre too.", "The shares of the highest filled and the lowest empty state are means over any states that are degenerate with them. Those within 0.3 eV can differ, since a flatter band nearby can outweigh that state.", "The rest of the states lies in shells that aren't named, such as most elements' outer s, or in no orbital, as between the atoms. Most metals' empty p shells aren't projected on, so their neighbours' counts and shares take in part of that weight.", "These states are calculated without spin–orbit coupling, which would split Br 4p.", "The remaining notes are on the crystal's structure and ground state.", "In a crystal of molecules, the gap in r²SCAN+rVV10 was typically 35 to 45% narrower than by G₀W₀ in our tests."], "caution": "Some of these results are doubtful; see the notes after them.", "values": {"filled_shells": {"N 2p": {"electrons_per_atom": 3.3, "centre_eV": -5.81, "lower_mark_eV": -10.3, "upper_mark_eV": -0.5}, "H 1s": {"electrons_per_atom": 0.6, "centre_eV": -5.76, "lower_mark_eV": -9.4, "upper_mark_eV": -3.3}, "Pd 4d": {"electrons_per_atom": 8.8, "centre_eV": -2.02, "lower_mark_eV": -4.6, "upper_mark_eV": -0.6}, "C 2p": {"electrons_per_atom": 3.0, "centre_eV": -5.41, "lower_mark_eV": -8.1, "upper_mark_eV": -2.6}, "O 2p": {"electrons_per_atom": 4.9, "centre_eV": -2.97, "lower_mark_eV": -6.7, "upper_mark_eV": -0.5}, "S 3p": {"electrons_per_atom": 2.7, "centre_eV": -4.58, "lower_mark_eV": -6.6, "upper_mark_eV": -0.5}, "Br 4p": {"electrons_per_atom": 5.6, "centre_eV": -1.33, "lower_mark_eV": -2.9, "upper_mark_eV": -0.5}}, "shares_within_0.3_eV_of_the_valence_band_top_percent": {"N 2p": 64, "Br 4p": 10, "H 1s": 6, "C 2p": 5, "O 2p": 5, "Pd 4d": 4, "S 3p": 3, "the rest": 3}, "shares_within_0.3_eV_of_the_conduction_band_bottom_percent": {"C 2p": 31, "Pd 4d": 27, "Br 4p": 12, "N 2p": 8, "H 1s": 4, "the rest": 18}, "shares_of_the_highest_filled_state_percent": {"N 2p": 70, "Br 4p": 10, "H 1s": 5, "Pd 4d": 5, "C 2p": 5, "O 2p": 2, "S 3p": 1, "the rest": 2}, "shares_of_the_lowest_empty_state_percent": {"C 2p": 33, "Pd 4d": 24, "Br 4p": 10, "N 2p": 10, "H 1s": 5, "the rest": 17}}, "structure": {"cell": {"a": 7.435, "b": 8.897, "c": 10.456, "alpha": 81.99, "beta": 88.1, "gamma": 81.28}, "sites": [["N", "2i", 0.0403, 0.2329, 0.4091], ["N", "2i", 0.1182, 0.39, 0.6943], ["N", "2i", 0.1326, 0.3069, 0.4901], ["N", "2i", 0.2062, 0.8841, 0.6168], ["H", "2i", 0.0181, 0.962, 0.7566], ["H", "2i", 0.0388, 0.3909, 0.7754], ["H", "2i", 0.0729, 0.257, 0.3114], ["H", "2i", 0.1354, 0.1353, 0.9641], ["H", "2i", 0.1719, 0.7958, 0.8134], ["H", "2i", 0.2493, 0.9777, 0.7816], ["H", "2i", 0.2497, 0.5413, 0.7725], ["H", "2i", 0.3019, 0.0735, 0.0888], ["H", "2i", 0.2798, 0.4525, 0.3654], ["H", "2i", 0.2842, 0.5482, 0.6036], ["H", "2i", 0.3137, 0.9301, 0.5741], ["H", "2i", 0.3699, 0.1525, 0.9296], ["H", "2i", 0.3664, 0.2513, 0.3848], ["H", "2i", 0.3948, 0.3577, 0.5096], ["H", "2i", 0.4008, 0.3925, 0.7111], ["H", "2i", 0.4379, 0.4471, 0.1559], ["H", "2i", 0.4677, 0.2398, 0.1872], ["H", "2i", 0.4566, 0.6659, 0.9631], ["Pd", "2i", 0.1639, 0.7862, 0.3621], ["C", "2i", 0.055, 0.3184, 0.6063], ["C", "2i", 0.109, 0.8201, 0.5417], ["C", "2i", 0.1589, 0.9052, 0.75], ["C", "2i", 0.262, 0.1559, 0.0034], ["C", "2i", 0.2737, 0.4721, 0.6939], ["C", "2i", 0.3039, 0.3469, 0.4338], ["C", "2i", 0.4419, 0.3409, 0.1145], ["O", "2i", 0.0883, 0.3457, 0.1586], ["S", "2i", 0.2225, 0.3466, 0.0466], ["Br", "2i", 0.2086, 0.7355, 0.132], ["Br", "2i", 0.4317, 0.9295, 0.3376]], "relaxed_in": "r²SCAN+rVV10", "starting_structure": "a measured one from the Crystallography Open Database"}, "ground_state": {"method": "r²SCAN+rVV10", "program": "our DFT code", "energy_above_hull_meV_per_atom": 240, "magnetic_order": "none"}, "notes_on_the_results": {"notes": ["What a shell has below the lowest energy that is counted, as in the 2s bands of N, O and F, is left out, so its count can be short. That limit may run through a band here, so the marks and centres of N 2p may depend on it."]}, "run_times": {"this_property": ["Our DFT code, r²SCAN+rVV10 single point with density of states (68 atoms, 36 k-points, 336-point k-mesh for the density of states): 4.4 min on 16 vCPUs (Intel Xeon)."]}}